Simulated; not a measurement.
{"formula": "KTl2Cl3", "space_group": "Immm", "property": "electric field gradients and quadrupole couplings", "method": {"name": "r²SCAN+rVV10", "program": "dft", "known_error": "In our tests on 74 crystals, 83 quadrupole couplings of various elements lay typically 10% from the measured ones, and within 25% four times in five, though small ones can be far off."}, "notes": ["The gradients are for atoms at rest. Vzz is the tensor's principal value of largest size. A coupling is the size of eQVzz/h, for the isotope's tabulated quadrupole moment Q (Stone, IAEA, INDC(NDS)-0833, 2021). A site's number counts its element's sites in the structure's order.", "Spin–orbit coupling is left out, which can move the gradients at and beside Tl. In our tests it moved some heavy elements' by next to nothing, and Bi's in Bi₂Se₃ by over half.", "We haven't compared a gradient at Tl with measurement, so the known error doesn't cover it.", "The remaining notes are on the crystal's structure and ground state.", "Without spin–orbit coupling, the gap in r²SCAN+rVV10 of a halide of Tl or Pb is typically about 10% too narrow.", "With spin–orbit coupling a gap in r²SCAN+rVV10 is usually too narrow, so it needn't be nearer the real one than the gap without."], "values": {"sites": {"K": {"Vzz_1e21_V_per_m2": 0.43, "asymmetry": 0.57, "isotope": "39K", "quadrupole_coupling_size_MHz": 0.629, "highest_NQR_line_MHz": 0.332}, "Tl": {"Vzz_1e21_V_per_m2": -1.99, "asymmetry": 0.75}, "Cl1": {"Vzz_1e21_V_per_m2": -2.27, "asymmetry": 0.16, "Vzz_axis": "along b (towards a neighbouring K)", "isotope": "35Cl", "quadrupole_coupling_size_MHz": 4.49, "highest_NQR_line_MHz": 2.25}, "Cl2": {"Vzz_1e21_V_per_m2": 1.37, "asymmetry": 0.2, "Vzz_axis": "along b (towards a neighbouring Tl)", "isotope": "35Cl", "quadrupole_coupling_size_MHz": 2.7, "highest_NQR_line_MHz": 1.36}}}, "structure": {"cell": {"a": 4.44, "b": 6.312, "c": 13.513}, "sites": [["K", "2a", 0, 0, 0], ["Tl", "4i", 0, 0, 0.3318], ["Cl", "2d", 0.5, 0, 0.5], ["Cl", "4j", 0.5, 0, 0.1593]], "relaxed_in": "r²SCAN+rVV10", "starting_structure": "a calculated one from the Alexandria database"}, "ground_state": {"method": "r²SCAN+rVV10", "program": "dft", "energy_above_hull_meV_per_atom": 25, "magnetic_order": "none"}, "notes_on_the_results": {"notes": ["By Löwdin's projections, Cl1's p orbital along the axis of Vzz holds 1.92 electrons, and the two across it 1.81 each on average; Cl2's p orbital along the axis of Vzz holds 1.81 electrons, and the two across it 1.87 each on average. These counts move charge from anions to cations, so they compare only between sites with like neighbours, and to about 0.03 electron. In our tests an imbalance of under 0.2 electron followed the gradient poorly."]}, "run_times": {"this_property": ["r²SCAN+rVV10 single point with electric field gradients (6 atoms, 192 k-points): 19 s on 4 vCPUs (Intel Xeon).", "r²SCAN+rVV10 single point (6 atoms, 192 k-points): 20 s on 4 vCPUs (Intel Xeon).", "Together these used 2.6 vCPU-minutes."]}}